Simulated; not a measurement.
{"material": "amorphous La₂O₃", "defect": "interstitial Cl", "method": "These results are calculated by density functional theory, in the hybrid HSE06 unless a key names another functional. The film is modelled by 6 periodic cells, with no surface, which were chosen from 9 for a low energy and a wide gap. First the learned potential PET-MAD-S 1.6 quenched them from the melt at about 400 K/ps, with springs to keep hot anions from pairing. r²SCAN then aged each by keeping whichever of over 100 local disturbances lowered it, and r²SCAN+rVV10 relaxed it to zero stress. Plain r²SCAN then relaxed its atoms once more. Each site is a random hollow of a cell. The film only relaxes about the defect, and isn't melted or annealed with it, so an impurity that was there during growth may be bonded otherwise. The search can move the defect by a bond or more, and to another place at each charge. Our plane-wave PAW DFT code relaxed each charge at fixed volume and spin, first in r²SCAN (500 eV) from distorted starts and from the neighbouring charges' structures, and then in HSE06 (450 eV) from the best of those, at Γ. Spin–orbit coupling and zero-point motion are left out. Charged cells have Kumagai and Oba's correction, and vertical levels that of Gake et al., both in our own code, with the film's dielectric constants from perturbation theory in r²SCAN, at Γ in one to three of its cells.", "known_error": "In our tests, mostly on vacancies, H and main-group guests in oxides and nitrides, a site's thermodynamic level in HSE06 moved by 0.05 eV in VASP at the same structures (root mean square), by 0.2 in a cell four times as large, and by 0.2 with 60% more starts, which moved a mean of six sites by 0.1. Most hardly moved, and a few by 1 eV or more. Those starts moved HSE06's vertical levels by 0.4 eV, and formation energies in both HSE06 and r²SCAN by 0.2, apart from two sites in Si₃N₄. Where we compared them, HSE06's gaps of such cells lay from about 1.5 eV under measured ones (SiO₂ and AlN) to about 1 over (Nb₂O₅), so whether a level near an edge is in a real film's gap isn't settled.", "check_against_measurements": "In HSE06, eleven vertical levels in amorphous oxides were 0.9 eV from measured absorption, photoemission and detrapping energies (root mean square), which misses our bar of 0.6, though an absorption also has the attraction that these leave out. The error in a change was 1.2 eV, against 2.1 for predicting none. HSE06's thermodynamic levels in two silicate glasses failed against redox potentials in melts: under 80% of pairs were in order, and changes were worse than predicting none. A melt compensates each charge and these cells don't, and the errors follow the defect's charge, by about 1 eV for each unit.", "definitions": "A level is the Fermi level at which two relaxed charges are equal in energy, whatever barrier lies between them. A vertical level keeps the atoms of its first charge, and has no attraction between electron and hole. Each method's edges are its own highest filled and lowest empty levels of the same cell with nothing added. They can be tail states, and they and the film's own traps can lie on the miscoordinated atoms that a fast quench leaves. U is the level at which a charge gains an electron less that at which it loses one. It is given only at sites where every carrier is on or beside the defect, so its mean needn't be the difference of the mean levels. A carrier counts as spread if under about half of it lies in a sphere of 15 atoms' volume. So small a cell can't hold a shallow, hydrogen-like state. A state with no unpaired electron is spin-restricted. Each method has its own state of each charge, which is the lowest that it found, except that one with a spread carrier has to be 0.7 eV lower to count, and one with a carrier trapped elsewhere 0.5 eV. Charges that weren't tried can be lower, as the film itself can trap further carriers. A bond is any contact within 0.45 Å of the covalent radii's sum that no third atom bridges at over 80°. Formation energies have the Fermi level at the method's own valence edge, and exchange atoms with Cl₂ molecules. They leave out what the glass itself gained, where undoing the defect shows a gain. An atom's spin or share is that in its Voronoi cell.", "charges_tried": ["+1", "0", "−1"], "site": "5 of 6", "place_angstrom": [1.71, 7.21, 11.96], "the_host_cells_atoms_by_number_of_bonds_in_r2scan": {"La": {"5": 8, "6": 17, "7": 15, "8": 2}, "O": {"3": 3, "4": 47, "5": 12, "6": 1}}, "structure_before_relaxing_made_from_the_r2scan_host": {"lattice_angstrom": [[12.421, 0.421, 0.186], [0.425, 12.312, 0.241], [0.185, 0.238, 12.143]], "positions_angstrom": {"La1": [4.16, 7.69, 5.84], "La2": [9.65, 11.9, 9.86], "La3": [10.95, 7.91, 4.19], "La4": [7.41, 8.99, 4.88], "La5": [1.46, 9.87, 4.12], "La6": [0.98, 8.54, 7.6], "La7": [1.62, 6.64, 2.17], "La8": [3.49, 9.17, 10.96], "La9": [10.35, 8.55, 9.67], "La10": [2.48, 11.75, 0.96], "La11": [3.89, 10.97, 7.68], "La12": [0.43, 1.17, 6.45], "La13": [2.88, 1.97, 9.9], "La14": [11.09, 0.85, 3.43], "La15": [5.96, 11.67, 10.76], "La16": [8.38, 11.49, 2.75], "La17": [4.83, 6.02, 12.04], "La18": [8.47, 5.75, 6.68], "La19": [6.52, 2.39, 9.13], "La20": [6.88, 8.6, 8.55], "La21": [10.77, 6.17, 0.32], "La22": [4.8, 8.68, 2.32], "La23": [4.47, 5.54, 8.35], "La24": [11.04, 4.44, 4.1], "La25": [4.81, 12.5, 3.65], "La26": [1.34, 4.95, 6.2], "La27": [11.62, 10.38, 1.04], "La28": [1.58, 5.58, 10.2], "La29": [1.01, 11.6, 9.94], "La30": [7.2, 2.44, 3.92], "La31": [7.65, 8.65, 12.23], "La32": [7.83, 6.08, 2.73], "La33": [10.48, 10.85, 6.29], "La34": [9.29, 2.31, 6.63], "La35": [1.57, 3.12, 1.08], "La36": [8.09, 5.39, 10.48], "La37": [11.13, 4.41, 8.86], "La38": [4.08, 2.4, 6.28], "La39": [5.24, 2.47, 0.69], "La40": [7.07, 12.0, 6.69], "La41": [11.02, 2.14, 12.18], "La42": [4.62, 4.96, 3.65], "O43": [3.0, 7.71, 3.79], "O44": [6.21, 4.19, 10.94], "O45": [0.93, 1.55, 11.61], "O46": [8.65, 6.51, 12.48], "O47": [6.22, 6.57, 7.38], "O48": [10.91, 5.13, 6.61], "O49": [0.17, 11.58, 5.33], "O50": [8.94, 6.93, 8.77], "O51": [10.26, 6.12, 2.58], "O52": [5.58, 9.43, 6.55], "O53": [8.47, 3.92, 8.38], "O54": [4.4, 3.28, 8.46], "O55": [2.92, 3.92, 11.28], "O56": [3.86, 4.99, 5.91], "O57": [12.84, 6.0, 4.26], "O58": [6.54, 7.21, 10.6], "O59": [2.16, 9.82, 9.03], "O60": [6.74, 2.1, 6.32], "O61": [6.37, 0.97, 2.03], "O62": [1.81, 2.81, 5.64], "O63": [5.86, 7.16, 4.21], "O64": [1.36, 10.24, 11.85], "O65": [5.23, 9.75, 0.22], "O66": [5.13, 9.86, 9.39], "O67": [8.86, 0.67, 4.42], "O68": [4.46, 12.48, 5.9], "O69": [12.52, 8.84, 2.68], "O70": [11.47, 10.37, 8.65], "O71": [3.43, 11.86, 10.85], "O72": [0.65, 5.27, 0.39], "O73": [5.96, 6.87, 1.39], "O74": [3.56, 6.82, 10.21], "O75": [2.58, 9.47, 6.21], "O76": [9.76, 10.01, 4.17], "O77": [1.96, 0.55, 8.1], "O78": [4.83, 2.62, 4.08], "O79": [1.05, 4.01, 8.54], "O80": [11.15, 2.11, 8.19], "O81": [6.52, 4.14, 2.39], "O82": [6.75, 11.35, 4.43], "O83": [8.04, 13.15, 10.68], "O84": [10.39, 4.28, 11.19], "O85": [0.61, 11.32, 2.32], "O86": [4.95, 1.61, 10.93], "O87": [12.11, 9.07, 5.85], "O88": [11.63, 2.87, 2.13], "O89": [8.2, 9.97, 10.22], "O90": [8.64, 4.17, 4.69], "O91": [7.45, 9.22, 2.36], "O92": [10.29, 12.47, 1.75], "O93": [10.29, 8.6, -0.15], "O94": [3.28, 4.7, 1.86], "O95": [2.38, 6.64, 7.57], "O96": [11.16, 2.42, 5.19], "O97": [3.21, 1.4, 1.52], "O98": [11.44, 12.35, 11.29], "O99": [5.79, 12.6, 8.54], "O100": [9.22, 12.53, 7.67], "O101": [3.27, 7.61, 0.82], "O102": [3.46, 10.71, 2.91], "O103": [8.82, 7.14, 4.86], "O104": [11.84, 6.82, 9.96], "O105": [8.43, 9.8, 6.94], "Cl106": [1.71, 7.21, 11.96]}}, "gap_in_hse06_ev": 4.7, "gap_in_r2scan_ev": 3.69, "levels": [{"charges": "+1/0", "above_valence_edge_in_hse06_ev": 1.98, "below_conduction_edge_in_hse06_ev": 2.71, "above_valence_edge_in_r2scan_ev": 1.0, "notes_on_hse06": ["Here a carrier lies mainly on the film's atoms beyond the defect's first neighbours at charge 0, in a trap that the film has anyway or that the defect made."]}, {"charges": "0/−1", "above_valence_edge_in_hse06_ev": 0.93, "below_conduction_edge_in_hse06_ev": 3.77, "above_valence_edge_in_r2scan_ev": 0.31, "notes_on_hse06": ["Here a carrier lies mainly on the film's atoms beyond the defect's first neighbours at charge 0, in a trap that the film has anyway or that the defect made."]}, {"charges": "+1/−1", "above_valence_edge_in_hse06_ev": 1.46, "below_conduction_edge_in_hse06_ev": 3.24, "above_valence_edge_in_r2scan_ev": 0.66}], "gained_by_the_glass_itself_in_hse06_ev": 0.14, "gained_by_the_glass_itself_in_r2scan_ev": 0.01, "states_in_hse06": [{"charge": "+1", "unpaired_electrons": 0, "carriers": "on or beside the defect", "lowest_of_the_charges_tried_at_fermi_levels": "below 1.46 eV", "formation_energy_in_hse06_ev": -2.56, "formation_energy_in_r2scan_ev": -2.03, "correction_included_in_hse06_ev": 0.15, "bonds_of_the_added_Cl": "La at 2.95, La at 2.95, La at 2.95, La at 2.96, La at 3.33 Å", "new_bonds_between_anions": ["O64–O71 at 1.45 Å"], "other_minima": [{"uncorrected_energy_over_this_in_hse06_ev": 1.14, "unpaired_electrons": 2, "carriers": "some trapped elsewhere in the film"}], "unpaired_electrons_tried_in_either_method": [0, 2], "starts": {"HSE06": 2, "r²SCAN": 24}, "largest_force_ev_per_angstrom": 0.032, "relaxed_positions_of_atoms_that_moved_over_0.15_angstrom": {"La1": [4.08, 7.63, 5.49], "La2": [9.52, 11.64, 10.15], "La3": [10.85, 8.02, 4.03], "La4": [7.37, 9.12, 4.96], "La5": [1.51, 9.96, 3.97], "La6": [0.9, 8.49, 7.47], "La7": [1.62, 6.76, 2.04], "La8": [3.35, 9.11, 10.78], "La9": [10.53, 8.25, 9.95], "La10": [2.85, 11.96, 0.95], "La11": [3.83, 10.76, 7.47], "La12": [0.84, 1.11, 6.07], "La13": [2.65, 2.18, 9.95], "La15": [5.85, 11.63, 10.61], "La18": [8.64, 5.74, 6.79], "La19": [6.78, 2.53, 9.07], "La21": [10.76, 5.46, 0.5], "La22": [4.79, 8.78, 2.11], "La23": [4.39, 5.54, 8.19], "La25": [4.83, 12.45, 3.83], "La26": [1.16, 4.94, 6.24], "La27": [11.72, 10.62, 0.91], "La29": [0.66, 11.73, 9.34], "La30": [7.23, 2.41, 4.2], "La31": [7.87, 8.75, 12.24], "La32": [7.45, 6.04, 3.1], "La34": [9.64, 2.19, 6.67], "La36": [8.14, 5.51, 10.38], "La37": [11.29, 4.13, 8.99], "La38": [4.04, 1.95, 6.75], "La39": [5.35, 2.28, 0.63], "La40": [7.36, 12.04, 6.93], "La42": [3.97, 4.07, 3.88], "O43": [2.93, 7.98, 3.53], "O44": [6.41, 4.07, 11.12], "O45": [1.0, 1.86, 11.68], "O46": [9.35, 7.05, 11.67], "O47": [6.4, 6.3, 7.55], "O48": [11.11, 4.98, 6.79], "O50": [8.96, 7.1, 8.73], "O51": [9.86, 6.05, 2.55], "O52": [5.49, 9.23, 6.55], "O53": [8.74, 3.89, 8.49], "O54": [4.56, 3.29, 8.6], "O55": [3.03, 4.04, 11.36], "O56": [3.75, 5.3, 5.85], "O57": [12.72, 6.09, 4.23], "O59": [2.05, 9.93, 8.77], "O60": [7.08, 2.1, 6.68], "O61": [6.48, 1.06, 2.19], "O62": [2.14, 2.99, 5.51], "O63": [5.86, 7.54, 4.05], "O64": [1.72, 10.88, 11.53], "O65": [4.53, 10.19, 0.15], "O66": [4.98, 9.83, 9.34], "O67": [9.06, 0.76, 4.64], "O68": [3.55, 12.39, 5.74], "O69": [12.46, 9.04, 2.61], "O71": [2.64, 11.71, 10.77], "O73": [6.3, 6.91, 1.28], "O74": [3.7, 6.76, 10.11], "O75": [2.51, 9.31, 6.06], "O77": [2.1, 0.71, 8.04], "O78": [4.99, 2.16, 4.69], "O79": [1.23, 3.84, 8.75], "O80": [11.6, 1.82, 8.04], "O81": [6.15, 4.11, 2.92], "O82": [6.84, 11.54, 4.72], "O83": [7.78, 13.11, 10.66], "O84": [10.21, 3.96, 11.27], "O85": [0.75, 11.57, 2.18], "O86": [4.33, 1.18, 11.39], "O87": [11.95, 9.0, 5.79], "O88": [11.47, 3.15, 2.07], "O89": [7.73, 10.09, 10.24], "O90": [8.71, 4.12, 4.88], "O91": [7.2, 9.66, 2.17], "O93": [9.9, 9.66, -0.31], "O94": [3.1, 4.87, 1.97], "O95": [2.03, 6.5, 7.73], "O96": [11.46, 2.51, 5.09], "O97": [3.38, 1.69, 1.97], "O98": [11.49, 12.47, 11.18], "O99": [5.6, 12.59, 8.35], "O100": [9.45, 12.46, 7.9], "O101": [3.37, 7.55, 0.66], "O104": [11.68, 6.25, 10.06], "Cl106": [0.58, 8.19, 11.31]}}, {"charge": "0", "unpaired_electrons": 1, "carriers": "some trapped elsewhere in the film", "formation_energy_in_hse06_ev": -0.58, "formation_energy_in_r2scan_ev": -1.02, "bonds_of_the_added_Cl": "La at 2.86, La at 2.92, La at 2.96, La at 3.00, La at 3.34 Å", "atoms_with_most_spin": [{"atom": "O71", "spin": 0.61, "from_the_added_atom_angstrom": 5.0, "bonds": "La at 2.44, La at 2.44, La at 2.58, La at 2.78, La at 2.99, La at 3.06 Å"}, {"atom": "O77", "spin": 0.34, "from_the_added_atom_angstrom": 6.1, "bonds": "La at 2.43, La at 2.44, La at 2.47, La at 2.60, La at 2.94 Å"}], "other_minima": [{"uncorrected_energy_over_this_in_hse06_ev": 0.08, "unpaired_electrons": 1}, {"uncorrected_energy_over_this_in_hse06_ev": 2.13, "unpaired_electrons": 1}], "unpaired_electrons_tried_in_either_method": [1], "starts": {"HSE06": 4, "r²SCAN": 20}, "largest_force_ev_per_angstrom": 0.019, "relaxed_positions_of_atoms_that_moved_over_0.15_angstrom": {"La1": [4.03, 7.69, 5.68], "La2": [9.63, 11.51, 10.01], "La8": [3.3, 9.15, 10.82], "La9": [10.52, 8.14, 9.98], "La10": [2.68, 11.75, 0.92], "La12": [0.72, 1.01, 6.22], "La13": [2.94, 2.23, 9.95], "La15": [5.9, 11.63, 10.56], "La17": [5.0, 6.06, 11.94], "La18": [8.61, 5.71, 6.76], "La21": [10.81, 5.36, 0.49], "La22": [4.78, 8.72, 2.16], "La23": [4.42, 5.58, 8.21], "La27": [11.72, 10.49, 0.92], "La28": [1.63, 5.55, 10.37], "La29": [0.99, 11.88, 9.82], "La30": [7.26, 2.43, 4.1], "La31": [7.87, 8.72, 12.2], "La32": [7.69, 6.09, 2.95], "La33": [10.48, 10.66, 6.36], "La34": [9.55, 2.17, 6.71], "La35": [1.67, 3.06, 1.21], "La36": [8.22, 5.4, 10.36], "La37": [11.35, 4.1, 8.96], "La38": [4.03, 2.25, 6.45], "La39": [5.38, 2.4, 0.68], "La40": [7.32, 12.03, 6.83], "La41": [11.08, 1.99, 12.26], "La42": [4.52, 4.77, 3.77], "O43": [2.96, 7.83, 3.64], "O44": [6.44, 4.13, 11.08], "O46": [9.31, 6.92, 11.78], "O47": [6.36, 6.39, 7.43], "O48": [11.13, 5.0, 6.77], "O51": [10.04, 6.02, 2.58], "O52": [5.47, 9.28, 6.5], "O53": [8.73, 3.86, 8.43], "O54": [4.55, 3.33, 8.5], "O55": [3.14, 4.02, 11.48], "O59": [2.03, 10.04, 8.86], "O60": [7.03, 2.09, 6.53], "O61": [6.47, 1.03, 2.15], "O64": [1.51, 10.67, 11.77], "O65": [4.5, 10.2, 0.17], "O66": [4.98, 9.77, 9.34], "O68": [3.65, 12.55, 5.75], "O70": [11.25, 9.95, 8.61], "O71": [3.37, 12.1, 10.33], "O72": [0.65, 5.04, 0.5], "O73": [6.26, 6.94, 1.27], "O76": [9.61, 9.94, 4.21], "O77": [2.18, 0.72, 8.15], "O78": [4.9, 2.51, 4.36], "O79": [1.31, 3.95, 8.75], "O80": [11.58, 1.85, 8.15], "O81": [6.49, 4.15, 2.59], "O82": [6.74, 11.48, 4.64], "O83": [7.97, 12.97, 10.43], "O84": [10.2, 3.88, 11.27], "O85": [0.74, 11.49, 2.28], "O88": [11.55, 3.05, 2.11], "O89": [7.76, 10.02, 10.21], "O90": [8.74, 4.13, 4.83], "O91": [7.21, 9.5, 2.26], "O93": [9.9, 9.52, -0.34], "O94": [3.09, 4.73, 2.12], "O95": [2.25, 6.7, 7.5], "O96": [11.38, 2.4, 5.17], "O97": [3.37, 1.41, 1.61], "O99": [5.67, 12.61, 8.31], "O100": [9.48, 12.39, 7.74], "O101": [3.38, 7.52, 0.71], "O104": [11.69, 6.14, 10.17], "O105": [8.28, 9.82, 6.92], "Cl106": [0.57, 8.03, 11.33]}}, {"charge": "−1", "unpaired_electrons": 0, "lowest_of_the_charges_tried_at_fermi_levels": "above 1.46 eV", "formation_energy_in_hse06_ev": 0.35, "formation_energy_in_r2scan_ev": -0.71, "correction_included_in_hse06_ev": -0.04, "bonds_of_the_added_Cl": "La at 2.84, La at 2.89, La at 2.97, La at 3.04, La at 3.53 Å", "unpaired_electrons_tried_in_either_method": [0], "starts": {"HSE06": 1, "r²SCAN": 14}, "largest_force_ev_per_angstrom": 0.021, "relaxed_positions_of_atoms_that_moved_over_0.15_angstrom": {"La1": [4.01, 7.71, 5.73], "La2": [9.67, 11.49, 9.99], "La8": [3.35, 9.17, 10.86], "La9": [10.47, 8.12, 10.0], "La10": [2.74, 11.68, 0.94], "La12": [0.67, 1.03, 6.23], "La13": [3.05, 2.1, 9.95], "La15": [5.89, 11.64, 10.63], "La17": [4.96, 6.06, 11.95], "La21": [10.78, 5.32, 0.49], "La23": [4.39, 5.57, 8.22], "La26": [1.2, 5.01, 6.23], "La27": [11.73, 10.46, 0.91], "La28": [1.6, 5.51, 10.35], "La29": [1.16, 12.0, 9.93], "La30": [7.22, 2.42, 4.1], "La31": [7.81, 8.73, 12.21], "La32": [7.69, 6.07, 2.97], "La33": [10.47, 10.63, 6.35], "La34": [9.52, 2.15, 6.7], "La37": [11.29, 4.13, 8.92], "La38": [3.9, 2.3, 6.44], "La40": [7.28, 12.01, 6.87], "La41": [11.03, 1.97, 12.23], "La42": [4.49, 4.78, 3.77], "O44": [6.41, 4.18, 11.12], "O46": [9.25, 6.91, 11.81], "O47": [6.3, 6.42, 7.42], "O48": [11.06, 5.03, 6.73], "O49": [0.05, 11.46, 5.29], "O51": [10.03, 6.02, 2.59], "O52": [5.46, 9.32, 6.5], "O53": [8.69, 3.88, 8.42], "O54": [4.56, 3.33, 8.49], "O55": [3.09, 3.97, 11.43], "O57": [12.71, 6.06, 4.21], "O59": [2.07, 10.14, 8.89], "O60": [7.04, 2.05, 6.53], "O61": [6.47, 1.03, 2.15], "O64": [1.52, 10.6, 11.84], "O65": [4.74, 10.02, 0.23], "O66": [4.98, 9.82, 9.33], "O68": [3.65, 12.56, 5.72], "O70": [11.2, 9.88, 8.58], "O71": [3.47, 12.12, 10.74], "O72": [0.63, 5.04, 0.49], "O73": [6.24, 6.91, 1.28], "O76": [9.63, 9.94, 4.21], "O77": [2.13, 0.87, 8.04], "O78": [4.87, 2.51, 4.36], "O79": [1.22, 4.08, 8.59], "O80": [11.49, 1.91, 8.13], "O81": [6.45, 4.14, 2.59], "O82": [6.74, 11.5, 4.65], "O83": [8.02, 12.94, 10.37], "O84": [10.12, 3.86, 11.27], "O85": [0.74, 11.45, 2.31], "O86": [5.15, 1.64, 10.93], "O88": [11.52, 3.04, 2.07], "O89": [7.78, 9.99, 10.2], "O91": [7.24, 9.44, 2.34], "O93": [9.89, 9.5, -0.34], "O94": [3.12, 4.69, 2.06], "O95": [2.29, 6.77, 7.46], "O97": [3.36, 1.4, 1.58], "O99": [5.63, 12.64, 8.35], "O100": [9.48, 12.35, 7.7], "O104": [11.62, 6.1, 10.23], "O105": [8.26, 9.81, 6.92], "Cl106": [0.61, 8.06, 11.11]}}]}